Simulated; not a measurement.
{"formula": "Ce2CuMnS5", "space_group": "Cmc2_1", "property": "relaxed structure and formation energy", "method": {"name": "r²SCAN", "program": "dft", "known_error": "On magnetic metals in our tests, it missed measured formation enthalpies by 0.08 eV per atom and volumes by 2% on average. Its competing phases and elements may have used any of our builds. Put on one zero, their energies agreed within 0.13 meV per atom in nine of ten, but about one magnetic run in fifty ended in another state."}, "notes": ["A learned potential took the relaxation's first steps, and DFT finished it. No distortion of lower symmetry was looked for, except any that an order of spins or orbitals brings, so the crystal may be unstable against one.", "The hull is built from a list of measured and predicted phases of these elements, in the same method. Most of those were relaxed by a learned potential and then loosely by DFT, which in a few left the potential's cell as it was.", "In our tests the cohesive energies of 22 transition metals missed by 0.4 eV per atom on average, and a compound carries its elements' errors in proportion.", "The states at the Fermi level are averaged over about 0.1 eV.", "A label such as Ce1 counts that element's sites, in the structure's order.", "Our list of phases has no other structure of this formula, so none was compared.", "r²SCAN leaves the 4f electron of trivalent Ce at the Fermi level, which can make an insulator a metal. A partly filled 4f shell has several states in r²SCAN, and a calculation can end in one that is up to 0.1 eV per atom above the lowest.", "Without a U, r²SCAN can turn an insulating sulfide or selenide with moments into a metal, as r²SCAN did GaV₄S₈ in our tests, though most such metals had no gap in HSE06 either.", "r²SCAN can give a metal moments that are too large, or that the real one lacks, and can choose the wrong order.", "The moment on Ce is the spin alone, without the orbital moment, which opposes the spin and is usually larger."], "structure": {"cell": {"a": 3.871, "b": 16.39, "c": 11.324}, "sites": [["Ce", "4a", 0, 0.1121, 0], ["Ce", "4a", 0, 0.1299, 0.3857], ["Cu", "4a", 0, 0.4399, 0.2385], ["Mn", "4a", 0, 0.197, 0.68], ["S", "4a", 0, 0.0488, 0.6356], ["S", "4a", 0, 0.2887, 0.0274], ["S", "4a", 0, 0.3096, 0.3359], ["S", "4a", 0, 0.3506, 0.6894], ["S", "4a", 0, 0.4966, 0.9143]], "relaxed_in": "r²SCAN", "before_relaxation": {"source": "a calculated one from the Alexandria database", "space_group": "Cmc2_1", "cell": {"a": 3.862, "b": 16.292, "c": 11.196}, "sites": [["Ce", "4a", 0, 0.1119, 0], ["Ce", "4a", 0, 0.1286, 0.3867], ["Cu", "4a", 0, 0.4361, 0.238], ["Mn", "4a", 0, 0.1962, 0.681], ["S", "4a", 0, 0.0476, 0.6323], ["S", "4a", 0, 0.2893, 0.0286], ["S", "4a", 0, 0.3077, 0.3387], ["S", "4a", 0, 0.3503, 0.6893], ["S", "4a", 0, 0.4968, 0.9144]]}}, "values": {"formation_energy_eV_per_atom": -1.644, "energy_above_hull_meV_per_atom": 36, "cohesive_energy_eV_per_atom": 4.96, "band_gap_eV": 0.0, "states_at_fermi_level_per_eV_per_atom": 0.91, "unenhanced_sommerfeld_coefficient_mJ_per_K2_per_mol_of_atoms": 2.15, "density_g_per_cm3": 5.17, "volume_Å3_per_atom": 19.96, "magnetic_order": "ferromagnetic", "kind_of_order_is_decided_in_this_method": true, "net_moment_μB_per_formula_unit": 6.01, "dimensions_of_bonding": 3, "is_polar": true, "nearest_neighbours_Å": {"Cu–S": 2.25, "Mn–S": 2.48, "Ce–S": 2.85}, "neighbours": {"Ce1": "8 S at 2.88 to 3.05 Å", "Ce2": "8 S at 2.85 to 3.13 Å and 1 Mn at 3.51 Å", "Cu": "4 S (1 at 2.25, 2 at 2.27 and 1 at 2.41 Å) [CuS₄, with angles of 90, 108, 115 and 117°]", "Mn": "6 S at 2.48 to 2.62 Å, 2 Cu at 3.04 Å and 1 Ce at 3.51 Å [MnS₆ octahedron, angles 84 to 96°]", "S1": "2 Cu at 2.27 Å, 1 Mn at 2.48 Å and 2 Ce at 3.05 and 3.13 Å", "S2": "2 Mn at 2.61 Å and 3 Ce (2 at 2.85 and 1 at 2.91 Å)", "S3": "1 Cu at 2.41 Å, 2 Mn at 2.62 Å and 3 Ce (2 at 2.97 and 1 at 3.00 Å)", "S4": "1 Mn at 2.52 Å and 4 Ce (2 at 2.95 and 2 at 2.96 Å)", "S5": "1 Cu at 2.25 Å and 4 Ce (2 at 2.85 and 2 at 2.88 Å)"}, "shortest_distances_of_other_pairs_Å": {"Ce–Cu": 3.64, "Ce–Ce": 3.87, "Cu–Cu": 3.87, "Mn–Mn": 3.87}, "lowest_mixture_of_other_formulas": [{"formula": "Ce3S5", "space_group": "Pnma", "share_of_atoms": 0.356, "formation_energy_eV_per_atom": -2.314, "structure_is_by_analogy": true}, {"formula": "CeCuS2", "space_group": "Pnma", "share_of_atoms": 0.356, "formation_energy_eV_per_atom": -1.645, "structure_is_from": "Alexandria"}, {"formula": "CuMn2S4", "space_group": "Fd-3m", "share_of_atoms": 0.156, "formation_energy_eV_per_atom": -0.788, "structure_is_by_analogy": true}, {"formula": "MnS", "space_group": "F-43m", "share_of_atoms": 0.133, "formation_energy_eV_per_atom": -1.12, "structure_is_from": "the Materials Project"}], "energy_above_that_mixture_meV_per_atom": 36}, "notes_on_the_results": {"notes": ["Through its 8 S, Ce1 shares faces with 3 Ce, edges with 3 Ce, 2 Cu and 3 Mn, and corners with 4 Ce, 2 Cu and 3 Mn. Through its 8 S, Ce2 shares faces with 3 Ce and 1 Mn, edges with 3 Ce and 2 Mn, and corners with 4 Ce, 5 Cu and 2 Mn. Through its 4 S, Cu shares edges with 2 Ce and 2 Mn, and corners with 7 Ce and 2 Cu (Cu–S–Cu 117°). Through its 6 S, Mn shares a face with 1 Ce, edges with 5 Ce, 2 Cu and 2 Mn, and corners with 5 Ce.", "The formation energy is relative to fcc Ce, fcc Cu, antiferromagnetic δ-Mn (lower in r²SCAN than its usual form) and orthorhombic S₈.", "The CeCuS₂ in the mixture lies 8 meV per atom below a measured form, which is in space group P2_1/c (COD 7222562).", "The MnS in the mixture lies 45 meV per atom below its usual form, which is in space group Fm-3m (COD 9008675)."]}, "run_times": {"relaxation_and_ground_state": ["The learned potential PET-OMat, first guess at the structure, which DFT may not use (18 atoms): 8 s on 4 vCPUs (AMD EPYC).", "r²SCAN single point (18 atoms, 24 k-points, spin-polarised): 4.2 min on 4 vCPUs (Intel Xeon).", "r²SCAN single point, 19 runs (spin-polarised): from 80 s (18 atoms, 144 k-points, light settings) to 68 min (36 atoms, 72 k-points, light settings) on 16 vCPUs, summing to 5.1 h.", "r²SCAN single point, 2 runs (36 atoms, 160 k-points, spin-polarised): 15 to 91 min each on 32 vCPUs (Intel Xeon).", "r²SCAN relaxation, 3 runs (18 atoms, spin-polarised): from 9.4 min (270 k-points, 8 steps) to 37 min (120 k-points, 8 steps) on 16 vCPUs, summing to 64 min.", "r²SCAN relaxation, 4 runs (spin-polarised): from 38 min (18 atoms, 320 k-points, 7 steps) to 2.9 h (36 atoms, 160 k-points, 8 steps) on 32 vCPUs (Intel Xeon), summing to 6.3 h.", "r²SCAN single point, 17 runs (spin-polarised): from 49 s (36 atoms, 72 k-points, light settings) to 9.0 min (36 atoms, 160 k-points) on 16 vCPUs, summing to 54 min.", "r²SCAN relaxation, 4 runs (36 atoms, 60 k-points, spin-polarised, 5 steps): 3.5 to 15 min each on 16 vCPUs (Intel Xeon), summing to 28 min.", "r²SCAN relaxation, with its SCF unconverged, 7 runs (spin-polarised): from 2.2 min (18 atoms, 120 k-points) to 1.8 h (36 atoms, 160 k-points) on 16 vCPUs, summing to 4.0 h.", "r²SCAN single point, with its SCF unconverged (36 atoms, 160 k-points, spin-polarised): 54 min on 16 vCPUs (Intel Xeon).", "r²SCAN relaxation, out of memory (36 atoms, 160 k-points, spin-polarised): 3 s on 32 vCPUs (AMD EPYC).", "r²SCAN single point with band energies, 2 runs (18 atoms, 280 k-points, spin-polarised): 53 s (bands at 20 k-points) and 5.1 min (bands at 228 k-points) on 16 vCPUs.", "Together these used 459 vCPU-hours."]}}